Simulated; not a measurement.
{"formula": "NaZnAlF6", "space_group": "P-31c", "property": "electric field gradients and quadrupole couplings", "method": {"name": "r²SCAN", "program": "dft", "known_error": "In our tests on 74 crystals, 83 quadrupole couplings of various elements lay typically 10% from the measured ones, and within 25% four times in five, though small ones can be far off."}, "notes": ["The gradients are for atoms at rest. Vzz is the tensor's principal value of largest size. A coupling is the size of eQVzz/h, for the isotope's tabulated quadrupole moment Q (Stone, IAEA, INDC(NDS)-0833, 2021).", "The remaining notes are on the crystal's structure and ground state.", "The gap of a halide in r²SCAN is typically 25 to 35% too narrow, by our tests."], "values": {"sites": {"Na": {"Vzz_1e21_V_per_m2": -0.102, "asymmetry": 0.0, "isotope": "23Na", "quadrupole_coupling_size_MHz": 0.257, "highest_NQR_line_MHz": 0.128}, "Zn": {"Vzz_1e21_V_per_m2": 2.69, "asymmetry": 0.0, "isotope": "67Zn", "quadrupole_coupling_size_MHz": 7.94, "highest_NQR_line_MHz": 2.38}, "Al": {"Vzz_1e21_V_per_m2": 0.29, "asymmetry": 0.0, "Vzz_axis": "along c", "isotope": "27Al", "quadrupole_coupling_size_MHz": 1.02, "highest_NQR_line_MHz": 0.305}, "F": {"Vzz_1e21_V_per_m2": -6.38, "asymmetry": 0.69}}}, "structure": {"cell": {"a": 5.107, "c": 9.558}, "sites": [["Na", "2b", 0, 0, 0], ["Zn", "2c", "1/3", "2/3", 0.25], ["Al", "2d", "2/3", "1/3", 0.25], ["F", "12i", 0.0319, 0.3811, 0.6434]], "relaxed_in": "r²SCAN", "starting_structure": "a calculated one from the Alexandria database"}, "ground_state": {"method": "r²SCAN", "program": "dft", "energy_above_hull_meV_per_atom": 5, "magnetic_order": "none"}, "notes_on_the_results": {"notes": ["By Löwdin's projections, Al's p orbital along the axis of Vzz holds 0.36 electrons, and the two across it 0.38 each on average. These counts move charge from anions to cations, so they compare only between sites with like neighbours, and to about 0.03 electron. In our tests an imbalance of under 0.2 electron followed the gradient poorly."]}, "run_times": {"this_property": ["r²SCAN single point with electric field gradients (18 atoms, 256 k-points): 13 s on 4 vCPUs (AMD EPYC).", "r²SCAN single point (18 atoms, 256 k-points): 24 s on 4 vCPUs (AMD EPYC).", "Together these used 2.5 vCPU-minutes."]}}